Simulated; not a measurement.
{"formula": "C2H10AlN", "space_group": "P2_1/c", "property": "Bader charges", "method": {"name": "r²SCAN+rVV10, with Bader's analysis of the density", "program": "our DFT code", "known_error": "In our tests on over 100 crystals, our DFT code's and VASP's mean charges of an element differed by 0.01 e in the median, and by about 0.3 e at most, in perchlorates, where our DFT code's match a calculation with all the electrons."}, "notes": ["Sites are numbered by element in the order of the structure's list, and are given only where an element's atoms differ by 0.05 e or more.", "A Bader charge is not an oxidation state: in a salt it's usually smaller, and in an alloy it also counts how the atoms share the space.", "Our own script averages the atoms' charges, and gives any maximum of the density on a bond between two like atoms of a non-metal or metalloid to those atoms.", "The remaining notes are on the crystal's structure and ground state.", "In a crystal of molecules, the gap in r²SCAN+rVV10 was typically 35 to 45% narrower than by G₀W₀ in our tests."], "values": {"mean_charges_e": {"N": -1.28, "H": -0.16, "Al": 2.35, "C": 0.29}, "charges_of_unlike_sites_e": {"H1": -0.81, "H2": -0.74, "H3": 0.42, "H4": 0.04, "H5": 0.06, "H6": -0.74, "H7": 0.03, "H8": 0.02, "H9": 0.04, "H10": 0.03}, "mean_basin_volumes_Å3": {"N": 11.4, "H": 9.0, "Al": 5.2, "C": 9.4}}, "structure": {"cell": {"a": 8.412, "b": 5.659, "c": 10.906, "beta": 104.49}, "sites": [["N", "4e", 0.2287, 0.1789, 0.3276], ["H", "4e", -0.0004, 0.187, 0.4571], ["H", "4e", 0.0608, 0.7276, 0.8362], ["H", "4e", 0.1281, 0.2545, 0.2667], ["H", "4e", 0.2674, 0.0376, 0.9566], ["H", "4e", 0.2342, 0.5882, 0.694], ["H", "4e", 0.2907, 0.5656, 0.0534], ["H", "4e", 0.3671, 0.0063, 0.8319], ["H", "4e", 0.3622, 0.1599, 0.1867], ["H", "4e", 0.4443, 0.2112, 0.9566], ["H", "4e", 0.4208, 0.5467, 0.8125], ["Al", "4e", 0.1273, 0.5274, 0.9412], ["C", "4e", 0.3332, 0.3683, 0.3974], ["C", "4e", 0.3165, 0.0426, 0.2499]], "relaxed_in": "r²SCAN+rVV10", "starting_structure": "a measured one from the Crystallography Open Database"}, "ground_state": {"method": "r²SCAN+rVV10", "program": "our DFT code", "energy_above_hull_meV_per_atom": 267, "magnetic_order": "none"}, "notes_on_the_results": {"notes": ["The remaining notes are on the crystal's structure and ground state.", "Its volume ends 8% smaller and its cell's b ends 6% shorter than in the measured structure from which it began. The calculation leaves out thermal and zero-point expansion."]}, "run_times": {"this_property": ["Our DFT code, r²SCAN+rVV10 single point with Bader charges (56 atoms, 80 k-points): 17 s on 16 vCPUs (AMD EPYC)."]}}